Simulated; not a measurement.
{"formula": "Mg3(PO4)2", "space_group": "P2_1/c", "property": "surface energy and band edges", "of": {"face": "(0 1 0)", "termination": "half a plane of Mg, with O at 0.62 Å beneath it as cut"}, "method": {"name": "r²SCAN on a slab, with HSE06 for the band edges that are marked so", "program": "dft", "known_error": "In our tests on ten faces, ionisation energies were on average 0.4 eV off in HSE06 and 0.8 in r²SCAN, and up to 1.1 and 1.7 too low (MgO), and seven faces' affinities 0.3 and 0.4 eV off on average, and up to 0.9 and 1.2; the surface energy is untested."}, "notes": ["The band edges are the crystal's own, and leave out the face's states in the gap.", "The cut leaves half of one plane on each side, and a face that ends in a whole plane can have very different values.", "The cut breaks 13.0 Mg–O (1.97 to 2.16 Å) bonds per nm², for the two new faces together.", "The slab is bare and stoichiometric. A learned potential (PET-OMat) chose its cut and starting positions, from which r²SCAN relaxed it, with its middle held. A reconstruction may have been missed.", "The remaining notes are on the crystal's structure and ground state.", "The gap in r²SCAN is typically 20 to 30% too narrow, by our tests."], "values": {"surface_energy_J_per_m2": 1.14, "ionisation_energy_eV": 6.81, "electron_affinity_eV": 0.87, "ionisation_energy_hse06_eV": 7.68, "electron_affinity_hse06_eV": 0.55, "gap_at_face_eV": 4.2, "filled_surface_states_above_valence_top_eV": 0.64, "empty_surface_states_below_conduction_bottom_eV": 1.11, "tensile_surface_stress_averaged_over_directions_N_per_m": -0.5, "outer_atoms_move_out_from_slab_middle_A": {"Mg": -0.55}}, "structure": {"cell": {"a": 5.085, "b": 8.208, "c": 8.847, "beta": 120.93}, "sites": [["Mg", "2a", 0, 0, 0], ["Mg", "4e", 0.0119, 0.1435, 0.6077], ["P", "4e", 0.3364, 0.6952, 0.3011], ["O", "4e", 0.1825, 0.6354, 0.7395], ["O", "4e", 0.1922, 0.5753, 0.145], ["O", "4e", 0.26, 0.6449, 0.4417], ["O", "4e", 0.3172, 0.1988, 0.1233]], "relaxed_in": "r²SCAN", "starting_structure": "a measured one from the Crystallography Open Database", "slab": {"atoms": 156, "thickness_A": 24.6, "surface_cell": {"a": 7.61, "b": 10.17, "gamma": 94.1}}}, "ground_state": {"method": "r²SCAN", "program": "dft", "energy_above_hull_meV_per_atom": 0, "magnetic_order": "none"}, "run_times": {"this_property": ["The learned potential PET-OMat, first guess at the structure, which DFT may not use (26 atoms): 10 s on 4 vCPUs (AMD EPYC).", "The learned potential PET-OMat, screening and relaxations of candidate slabs, 4 runs: from 5.1 min (at most 128 atoms, 1 face) to 13 min (at most 200 atoms, 1 face) on 16 vCPUs, summing to 34 min.", "r²SCAN relaxation in a fixed cell, 6 runs (cell with vacuum): from 30 s (52 atoms, 8 k-points, 5 steps) to 98 s (156 atoms, 4 k-points, 6 steps) on 16 vCPUs (AMD EPYC), summing to 5.7 min.", "r²SCAN single point, 3 runs: from 25 s (26 atoms, 40 k-points) to 38 s (52 atoms, 24 k-points) on 4 vCPUs, summing to 97 s.", "r²SCAN single point, 9 runs: from 9 s (52 atoms, 18 k-points) to 57 s (156 atoms, 6 k-points, cell with vacuum) on 16 vCPUs (AMD EPYC), summing to 4.8 min.", "r²SCAN single point with band energies, 3 runs (cell with vacuum): from 78 s (78 atoms, 8 k-points, bands at 22 k-points) to 2.9 min (156 atoms, 6 k-points, bands at 17 k-points) on 16 vCPUs (AMD EPYC), summing to 6.4 min.", "r²SCAN single point with band energies, 2 runs (26 atoms, bands at 1 k-point): 9 s (20 k-points) and 15 s (24 k-points) on 4 vCPUs (AMD EPYC).", "HSE06 single point with band energies (26 atoms, 20 k-points, bands at 2 k-points): 23 s on 16 vCPUs (AMD EPYC).", "HSE06 single point (52 atoms, 6 k-points, cell with vacuum): 19 min on 16 vCPUs (AMD EPYC).", "HSE06 single point, 2 runs (104 atoms, 4 k-points, cell with vacuum): 26 to 96 min each on 32 vCPUs (AMD EPYC).", "Together these used 84 vCPU-hours.", "These runs were for 3 cuts of its faces together."]}}